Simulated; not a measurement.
{"formula": "Na6CrP4", "space_group": "P6_3mc", "property": "band gap", "method": {"name": "HSE06, without phonons or spin–orbit coupling, but for the values that name the coupling", "program": "dft", "known_error": "In our tests on eight compounds of Cr, Fe, Co or Ni without moments, HSE06's gap was always wider than the measured one, by 0.5 to 2.3 eV, about as much as it lay above plain r²SCAN's."}, "notes": ["HSE06's band edges were sought on its k-mesh, at points where the ground state's bands lie at or near their edges, and where its own levels pointed to a narrower gap. So a place that symmetry doesn't fix is usually taken from those bands, and is only rough.", "Coordinates of k are in the reciprocal axes of the conventional cell.", "The remaining notes are on the crystal's structure and ground state.", "r²SCAN puts the magnetic metals Cr, Fe and Co too low in energy beside many of their compounds, so one that has been made can seem unstable, most of all where that element is among its competing phases."], "values": {"band_gap_eV": 1.09, "gap_type": "indirect", "valence_top_at": "near k = (0.5, 0, 0.33)", "conduction_bottom_at": "near k = (0.33, 0.33, 0.48)", "least_direct_gap_eV": 1.15, "least_direct_gap_at": "near k = (0.5, 0, 0.39)", "band_gap_with_spin_orbit_eV": 1.08}, "structure": {"cell": {"a": 8.973, "c": 7.037}, "sites": [["Na", "6c", 0.1465, 0.8535, 0], ["Na", "6c", 0.4699, 0.5301, 0.3177], ["Cr", "2b", "1/3", "2/3", 0.707], ["P", "2b", "1/3", "2/3", 0.018], ["P", "6c", 0.1988, 0.8012, 0.6081]], "relaxed_in": "r²SCAN", "starting_structure": "a calculated one from the Alexandria database"}, "ground_state": {"method": "r²SCAN", "program": "dft", "energy_above_hull_meV_per_atom": 49, "band_gap_eV": 0.64, "magnetic_order": "none"}, "notes_on_the_results": {"notes": ["At their nearest, the two edges' k-points lie 0.27 Å⁻¹ apart.", "The gap with spin–orbit coupling is HSE06's, less the 0.01 eV that the coupling takes from the gap in r²SCAN on this structure."]}, "run_times": {"this_property": ["HSE06 single point with band energies (22 atoms, 36 k-points, bands at 5 k-points): 1.9 min on 16 vCPUs (Intel Xeon).", "r²SCAN+SOC single point with band energies (22 atoms, 36 k-points, with a search for the band edges over many further k-points): 91 s on 16 vCPUs (Intel Xeon).", "Together these used 55 vCPU-minutes.", "Of these, the runs added for a study of the band edges with spin–orbit coupling (methods run: r²SCAN+SOC) used 24 vCPU-minutes.", "A calculation may also rest on runs that weren't added for it."]}}